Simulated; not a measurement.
{"formula": "Ca8Ni2Zn", "space_group": "Cm", "property": "electric field gradients and quadrupole couplings", "method": {"name": "r²SCAN", "program": "our DFT code", "known_error": "In our tests on 74 crystals, 83 quadrupole couplings of various elements lay typically 10% from the measured ones, and within 25% four times in five, though small ones can be far off."}, "notes": ["The gradients are for atoms at rest. Vzz is the tensor's principal value of largest size. A coupling is the size of eQVzz/h, for the isotope's tabulated quadrupole moment Q (Stone, IAEA, INDC(NDS)-0833, 2021). A site's number counts its element's sites in the structure's order.", "The gradient at Ni is less sure than the known error says. In our repeats of gradients over 0.3 × 10²¹ V/m² that passed our other checks, our DFT code's and VASP's sizes differed by over a quarter at 17 of 48 sites of Ni and 12 of 44 of Ir, against 4% of all others."], "caution": "Some of these results are doubtful; see the notes after them.", "structure": {"cell": {"a": 8.904, "b": 13.127, "c": 5.927, "beta": 104.44}, "sites": [["Ca", "2a", 0, 0, 0], ["Ca", "2a", 0.2528, 0, 0.6013], ["Ca", "4b", 0.1229, 0.2647, 0.7962], ["Ca", "4b", 0.3233, 0.3663, 0.3835], ["Ca", "4b", 0.4244, 0.1348, 0.2054], ["Ni", "4b", 0.1253, 0.1866, 0.301], ["Zn", "2a", 0.6253, 0, 0.9057]], "relaxed_in": "r²SCAN", "starting_structure": "a calculated one from the Alexandria database"}, "values": {"sites": {"Ca1": {"Vzz_1e21_V_per_m2": 1.98, "asymmetry": 0.08, "isotope": "43Ca", "quadrupole_coupling_size_MHz": 1.95, "highest_NQR_line_MHz": 0.419}, "Ca2": {"Vzz_1e21_V_per_m2": 2.51, "asymmetry": 0.38, "isotope": "43Ca", "quadrupole_coupling_size_MHz": 2.48, "highest_NQR_line_MHz": 0.523}, "Ca3": {"Vzz_1e21_V_per_m2": -2.34, "asymmetry": 0.77, "isotope": "43Ca", "quadrupole_coupling_size_MHz": 2.31, "highest_NQR_line_MHz": 0.464}, "Ca4": {"Vzz_1e21_V_per_m2": -1.52, "asymmetry": 0.1, "isotope": "43Ca", "quadrupole_coupling_size_MHz": 1.5, "highest_NQR_line_MHz": 0.321}, "Ca5": {"Vzz_1e21_V_per_m2": 2.42, "asymmetry": 0.34, "isotope": "43Ca", "quadrupole_coupling_size_MHz": 2.39, "highest_NQR_line_MHz": 0.506}, "Ni": {"Vzz_1e21_V_per_m2": -1.95, "asymmetry": 0.38, "isotope": "61Ni", "quadrupole_coupling_size_MHz": 7.63, "highest_NQR_line_MHz": 3.91}, "Zn": {"Vzz_1e21_V_per_m2": -1.86, "asymmetry": 0.8, "Vzz_axis": "at 79° to its shortest bond (to Ca)", "isotope": "67Zn", "quadrupole_coupling_size_MHz": 5.48, "highest_NQR_line_MHz": 1.5}}}, "ground_state": {"method": "r²SCAN", "program": "our DFT code", "energy_above_hull_meV_per_atom": 107, "magnetic_order": "none"}, "notes_on_the_results": {"notes": ["At Ca1, Ca2, Ca3, Ca4, Ca5 and Ni, a coarser mesh of k-points may change the gradient by up to a quarter, or by 0.04 × 10²¹ V/m² where it is small.", "Where the asymmetry is near 1, Vzz's sign and axis say little."]}, "run_times": {"this_property": ["Our DFT code, r²SCAN single point with electric field gradients, 2 runs (11 atoms): 27 s (324 k-points) and 41 s (640 k-points) on 16 vCPUs (AMD EPYC)."]}}